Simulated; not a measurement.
{"formula": "Sc2(SeO4)3", "space_group": "P2_1/c", "property": "orbital make-up of the electronic states", "method": {"name": "r²SCAN, with Löwdin's projections of the states", "program": "our DFT code", "known_error": "In our tests on 61 crystals, our DFT code and VASP agreed within 0.05 eV on a centre and 1 point on a share nine times in ten, but another choice of orbitals often changes a share by 10 to 60% of itself, and typically moves a centre by 0.1 eV, or by 0.3 for an early metal's d and 0.7 for a metal's p."}, "notes": ["Our DFT code projects the states on free atoms' orbitals, made orthogonal by Löwdin's method, and our own script averages over energy, so counts and shares are approximate.", "A shell's centre is the mean energy of the middle 80% of its filled states, over all its element's atoms, and its marks are the means around their 10% and 90% points. Its count includes its share of the bonds, so a formally empty shell has one too.", "What a shell has below the lowest energy that is counted, as in the 2s bands of N, O and F, is left out, so its count can be short.", "Energies are from the valence-band top, and states are counted down to −12 eV. A shell may have gaps between its marks, so its centre is a mean and needn't be a level. Weight in a distant band can pull a mark far out, and the centre too.", "The shares of the highest filled and the lowest empty state are means over any states that are degenerate with them. Those within 0.3 eV can differ, since a flatter band nearby can outweigh that state.", "The rest of the states lies in shells that aren't named, such as most elements' outer s, or in no orbital, as between the atoms. Most metals' empty p shells aren't projected on, so their neighbours' counts and shares take in part of that weight.", "The d shell of Sc is wide enough to take in part of the neighbours' states, so its weight in the filled states can be too high.", "These states are calculated without spin–orbit coupling, which would split Se 4p.", "The remaining notes are on the crystal's structure and ground state.", "The gap in r²SCAN is typically 20 to 30% too narrow, by our tests."], "values": {"filled_shells": {"Sc 3d": {"electrons_per_atom": 1.1, "centre_eV": -3.02, "lower_mark_eV": -7.0, "upper_mark_eV": -0.8}, "Se 4p": {"electrons_per_atom": 1.3, "centre_eV": -5.33, "lower_mark_eV": -5.8, "upper_mark_eV": -3.3}, "O 2p": {"electrons_per_atom": 4.9, "centre_eV": -2.06, "lower_mark_eV": -5.8, "upper_mark_eV": -0.3}}, "shares_within_0.3_eV_of_the_valence_band_top_percent": {"O 2p": 98, "Sc 3d": 1, "the rest": 1}, "shares_within_0.3_eV_of_the_conduction_band_bottom_percent": {"Sc 3d": 48, "O 2p": 21, "Se 4p": 1, "the rest": 30}, "shares_of_the_highest_filled_state_percent": {"O 2p": 99, "the rest": 1}, "shares_of_the_lowest_empty_state_percent": {"Sc 3d": 48, "O 2p": 20, "Se 4p": 1, "the rest": 31}}, "structure": {"cell": {"a": 8.913, "b": 9.224, "c": 15.2, "beta": 124.86}, "sites": [["Sc", "4e", 0.1315, 0.0318, 0.3844], ["Sc", "4e", 0.3691, 0.0335, 0.1175], ["Se", "4e", 0.0416, 0.7472, 0.5068], ["Se", "4e", 0.2453, 0.1229, 0.849], ["Se", "4e", 0.4672, 0.6167, 0.8569], ["O", "4e", 0.0158, 0.625, 0.9246], ["O", "4e", 0.0351, 0.6875, 0.1049], ["O", "4e", 0.0584, 0.0262, 0.777], ["O", "4e", 0.1239, 0.1312, 0.0645], ["O", "4e", 0.2024, 0.2034, 0.3262], ["O", "4e", 0.2382, 0.6676, 0.5565], ["O", "4e", 0.3212, 0.0772, 0.5459], ["O", "4e", 0.3337, 0.6064, 0.8987], ["O", "4e", 0.3396, 0.0895, 0.9759], ["O", "4e", 0.388, 0.0817, 0.8182], ["O", "4e", 0.3953, 0.0002, 0.2601], ["O", "4e", 0.4635, 0.7194, 0.3149]], "relaxed_in": "r²SCAN", "starting_structure": "a measured one from the Crystallography Open Database"}, "ground_state": {"method": "r²SCAN", "program": "our DFT code", "energy_above_hull_meV_per_atom": 0, "magnetic_order": "none"}, "run_times": {"this_property": ["Our DFT code, r²SCAN single point with density of states (68 atoms, 3×3×3 k-mesh, 210-point k-mesh for the density of states): 7.0 min on 16 vCPUs (AMD EPYC)."]}}